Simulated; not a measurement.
{"property": "adsorption energy beyond DFT", "adsorbate": "H2S", "adsorbate_name": "hydrogen sulfide", "adsorbate_formula": "H2S", "surface": "bare monoclinic ZrO₂(-111)", "series": ["Adsorption of the hydrides of Si, P, S and Cl on bare monoclinic ZrO₂(-111), changing the element", "Adsorption of the hydrides of group 16 on bare monoclinic ZrO₂(-111), changing the element", "Adsorption of H2S and the thiols, RSH, on bare monoclinic ZrO₂(-111), changing the group R", "Adsorption of H2S on bare oxides, changing the oxide", "Adsorption of H2S on monoclinic ZrO₂(-111), changing how the surface is ended"], "definition": "The energy of the slab with one adsorbate, less those of the relaxed clean slab and the free adsorbate, so that a negative one means binding. It has no zero-point, thermal or spin–orbit term.", "slab": "The slab was cut from the bulk crystal, with 3 trilayers, of which the lowest is held. Its back is bare and relaxed. Its cell has 72 O and 36 Zr, and one adsorbate on one side, which is 0.75 per nm².", "structures": "A value beyond DFT is from single points on r²SCAN+rVV10's lattice and structures, and not at its own minimum. The structure with the adsorbate is the lowest found in which it stays whole, from poses that learned potentials proposed. Its S is bonded to 1 Zr of the surface. It donates 1 hydrogen bond.", "methods": {"RPA": "Exact exchange and the RPA's correlation on PBEsol's orbitals, with PAW, cutoffs of 570 eV for the orbitals and 200 eV for the response, and the DFT code's own corrections for that cutoff and for the mesh. It takes the whole slab, without spin, in a cell 22 Å high, with the Γ point, and the free adsorbate in a box. rSE adds renormalised single excitations.", "the functionals": "Plane-wave PAW DFT, with a dipole correction and Gaussian smearing of 0.01 eV, extrapolated to none. r²SCAN+rVV10 relaxed the slabs at a cutoff of 570 eV with the Γ point. rev-vdW-DF2, RPBE-D3, HSE06-D3 and ωB97M-V are self-consistent single points on those structures, at 510 eV (570 for ωB97M-V). D3 is the dftd3 library's, with zero damping for RPBE and Becke–Johnson damping for HSE06. The free adsorbate is in a box, at Γ. The DFT code's cutoffs are the middle of a smooth edge, and its single points have its search for lower electronic states. The slab's runs have no spin, and that with the adsorbate was tested for a magnetic state."}, "known_errors": {"beyond DFT": "This sort of face and adsorbate is unchecked against measurements. Against 13 measured energies of small molecules on bare TiO₂, RPA+rSE erred by 0.23 eV (29%) on average, nearly all by binding too strongly, which missed our marks; RPA erred by 0.06 eV (8%) on average, which met our marks; r²SCAN+rVV10 erred by 0.14 eV (18%) in the same cases. rSE can overshoot in bonds to a metal with an empty d shell. In 76 adsorptions on covalent faces, mostly weak ones (with a median of 0.4 eV), correcting a cluster to CCSD(T) moved RPA+rSE by 0.03 eV (6%) on average, and the RPA alone lay 0.09 eV (17%) from the result. In tests of convergence alone, a finer mesh or a higher response cutoff moved the RPA by 0.01 eV (1%) on average.", "the functionals": "Against 25 measured energies of small molecules on bare MgO, TiO₂ and ZnO, r²SCAN+rVV10 passed our check. It missed them by 0.12 eV on average (20% of their mean), always binding too strongly, and changes between like cases by 0.08 eV (23%). The other methods' errors in the energies were 9% in rev-vdW-DF2, 17% in RPBE-D3, 24% in HSE06-D3 and 19% in ωB97M-V. None of those adsorbates had S, so this case counts as unchecked. In 76 adsorptions of molecules on silicon and, less often, its oxide and nitride, mostly weak ones, the mean differences from our values corrected to CCSD(T) were 8% (0.05 eV) for r²SCAN+rVV10, 10% for rev-vdW-DF2, 12% for ωB97M-V, 15% for RPBE-D3 and 17% for HSE06-D3. In 70 random cases, two searches that were at least as thorough as this one differed by over 0.05 eV in five (by up to 1.2 eV, or about 50%), and in a sixth only one of them found a minimum with the molecule whole. So a lower structure is missed in a few per cent or more. In 25 cases, 1.3 to 2 times the area moved the energy by 0.02 eV on average (1%), and 0.19 at most. In 27 cases on nine crystalline faces, a slab half as thick again moved it by 0.01 eV on average (1%) and 0.08 at most, but on rutile TiO₂(110) the thickness moved it by up to 0.3 eV (12%)."}, "notes": ["In r²SCAN+rVV10 the search also met a lower product of a reaction, so the whole adsorbate is at best metastable."], "adsorption_energy_eV": {"RPA+rSE": -0.83, "RPA": -0.68, "r²SCAN+rVV10": -0.84, "rev-vdW-DF2": -0.75, "RPBE-D3": -0.67, "HSE06-D3": -0.89, "ωB97M-V": -0.79}, "agreement": "All the methods agree on the sign.", "parts_of_RPA+rSE_eV": {"without_correlation": 0.1, "RPA_correlation": -0.78, "single_excitations": -0.15}, "structure": {"about": "In Å, from the slab's nearest atom, with z along the outward normal.", "cell_ang": [[11.97, 0.0, 0.0], [-4.981, 11.115, 0.0], [0.0, 0.0, 26.0]], "adsorbate": ["S -1.46 -2.34 1.61", "H -0.69 -1.33 1.07", "H -0.41 -3.13 1.91"], "nearest_atoms_of_the_slab": ["O 0.00 0.00 0.00", "O -2.73 -0.84 -0.54", "O -0.07 -2.41 -1.29", "Zr -2.10 -2.99 -1.09", "Zr -1.49 0.98 -0.93", "Zr 1.15 -0.75 -1.47", "O -0.83 -4.75 -0.91", "O -3.30 -4.58 -0.46", "Zr 1.08 -4.22 -1.46", "O -0.52 0.27 -2.52"]}, "run_times": ["the RPA on PBEsol's orbitals, in the DFT code, 2 runs (3 to 111 atoms): 19 to 64 s each on one H200.", "the RPA on PBEsol's orbitals, in the DFT code (108 atoms): 62 s on one H100."]}